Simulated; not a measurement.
{"material": "amorphous Zr₃₄La₃₁Mg₂₄Hf₁₁ oxynitride with 12% N", "family": "amorphous high-κ oxides", "design": {"base": "Zr", "second": "Hf", "second_percent": 11, "third": "Mg", "third_percent": 24, "fourth": "La", "fourth_percent": 31, "nitrogen": 12}, "nominal_atomic_percent": {"Hf": 4.38, "La": 12.33, "Mg": 9.55, "N": 7.23, "O": 53.0, "Zr": 13.52}, "method": "One cell of this glass, which learned potentials quenched from the melt and DFT then relaxed. One cell's values scatter about the glass's. Springs kept the hot anions from pairing. So fast a quench leaves more disorder than a real glass has, and the composition may really crystallise or unmix. VASP then calculated the cells in r²SCAN+rVV10 at one k-point, without spin. A cell counts as relaxed if no force is over 0.15 eV/Å. A learned potential proposes how the ions follow a strain or a field, and directions in which it slides are pinned. That can leave one cell's modulus a fifth too high. The moduli are Voigt's averages, an upper bound. Neighbours are counted within 1.32 times the cation's usual distance to its three nearest anions, and their means are over the cations. The mean bond length averages each kind of bond's median. The formation energy is from the elements' crystals and molecules, whose runs had their own cutoff and k-meshes, with no correction. The electrons' responses are plain r²SCAN's. The spectrum is of independent electrons on a finer mesh, with the empty bands raised by HSE06's shift. Tauc's line is fitted where α is 30,000 to 200,000 per cm, and no gap is given where it ends well below the cells' lowest transitions. The index is at 633 nm, from ε∞ in a finite field, with that spectrum's dispersion.", "check_against_measurements": {"summary": "Against measurements on dense films and bulk glasses of oxides and oxynitrides, this method's mean error, and its root-mean-square error in a change, were: density 1% low and 5% (45 cases); Young's modulus 18% low and 21% (29 cases); index 1% high and 3% (34 cases); dielectric constant κ 3% low and 37% (76 cases); Tauc gap 13% low and 23% (31 cases, and 1 with no value). Over amorphous materials of all sorts, they were 1% high and 2% for 50 bond lengths, and 1% high and 13% for 53 coordination numbers. No formation energy or thermal conductivity was compared.", "properties": {"density": {"bar": "met", "least_change_taken_as_resolved": "12%"}, "Young's modulus": {"bar": "missed, with an error in a change of 21% (23% among films), against a bar of 11% and 64% for predicting no change", "least_change_taken_as_resolved": "26%"}, "refractive index": {"bar": "missed, with an error in a change of 4.1% among films, against a bar of 3.5% and 19% for predicting no change", "least_change_taken_as_resolved": "7%"}, "dielectric constant κ": {"bar": "missed, with an error in a change of 37% (45% among films), against a bar of 15% and 90% for predicting no change", "least_change_taken_as_resolved": "57%"}, "Tauc gap": {"bar": "missed, with an error in a change of 23%, against a bar of 9% and 39% for predicting no change", "least_change_taken_as_resolved": "26%"}, "mean bond length": {"bar": "missed, with an error in a change of 2.7% among films, against a bar of 2% and 22% for predicting no change", "least_change_taken_as_resolved": "4%"}, "mean coordination number": {"bar": "missed, with an error in a change of 13% (15% among films), against a bar of 10% and 69% for predicting no change", "least_change_taken_as_resolved": "17%"}}}, "known_limit": "In the comparison with measurements, five of nine films with much La or Zr had a calculated κ of 1.6 to 1.8 times the measured one, though two of LaLuO₃ had a third too little. So a rise in κ that comes from adding either may not be real.", "atoms_in_the_cell": {"Hf": 4, "La": 13, "Mg": 9, "N": 7, "O": 52, "Zr": 13}, "density_g_per_cm3": 5.848, "youngs_modulus_gpa": 114.827, "mean_coordination": 5.974, "mean_bond_length_angstrom": 2.251, "formation_energy_ev_per_atom": -3.295, "static_dielectric_constant": 20.922, "refractive_index": 2.135, "tauc_gap_ev": 4.014, "bulk_modulus_gpa": 99.369, "shear_modulus_gpa": 43.914, "electronic_dielectric_constant": 4.374, "hse06_gap_between_levels_at_gamma_ev": 3.935, "failures": [], "structure_from_the_learned_potential": {"cubic_cell_side_angstrom": 11.144, "positions_angstrom": {"Hf": [[7.801, 6.238, 7.063], [8.879, 9.111, 9.271], [1.007, 3.604, 3.359], [0.414, 3.244, 0.016]], "La": [[4.888, 7.688, 9.923], [6.683, 4.12, 10.487], [9.512, 1.839, 4.696], [4.129, 1.965, 2.035], [7.979, 7.594, 1.132], [3.263, 2.64, 5.924], [11.007, 3.762, 7.334], [2.614, 7.028, 5.455], [6.017, 0.023, 10.132], [6.091, 9.298, 6.5], [0.545, 6.8, 1.919], [9.357, 9.475, 4.217], [2.246, 10.897, 4.605]], "Mg": [[1.826, 0.235, 10.298], [0.265, 10.568, 7.491], [9.831, 6.306, 4.554], [8.771, 0.072, 7.014], [9.848, 5.934, 10.048], [10.624, 7.089, 7.208], [6.163, 1.104, 5.27], [7.223, 2.873, 7.468], [5.573, 9.89, 2.2]], "N": [[7.688, 5.551, 3.067], [10.58, 4.955, 3.27], [0.993, 9.719, 0.306], [9.517, 0.207, 2.631], [8.042, 7.701, 5.559], [2.268, 3.789, 10.614], [0.078, 2.503, 1.956]], "O": [[8.041, 2.796, 2.929], [5.07, 2.459, 10.898], [2.343, 7.205, 10.424], [7.171, 8.757, 10.419], [7.26, 1.934, 9.21], [3.198, 6.518, 7.734], [2.453, 2.07, 3.746], [5.119, 4.239, 2.446], [8.332, 5.501, 0.221], [10.832, 5.089, 0.503], [1.85, 0.64, 6.788], [5.157, 2.295, 4.175], [8.408, 0.093, 10.889], [8.765, 7.114, 8.577], [7.588, 10.942, 5.378], [10.373, 10.92, 5.798], [5.912, 7.083, 7.588], [0.414, 2.994, 5.219], [3.446, 0.903, 9.277], [3.915, 10.488, 3.038], [8.643, 2.751, 0.36], [3.699, 4.881, 5.711], [9.87, 10.988, 8.714], [4.692, 6.901, 3.943], [4.476, 5.039, 9.429], [10.289, 3.457, 9.529], [7.082, 4.68, 8.21], [2.722, 7.714, 2.222], [6.224, 0.482, 1.579], [10.067, 7.911, 10.724], [3.196, 9.215, 6.136], [6.892, 8.686, 2.965], [4.507, 9.547, 0.451], [0.996, 10.147, 2.939], [9.592, 5.445, 6.446], [4.969, 3.126, 7.624], [9.769, 7.688, 2.81], [10.733, 8.75, 8.171], [0.327, 6.008, 8.718], [4.881, 9.665, 8.608], [2.255, 3.762, 7.934], [0.323, 7.265, 5.404], [7.38, 2.663, 5.527], [9.228, 2.054, 7.391], [4.702, 0.379, 6.355], [7.566, 10.025, 8.044], [5.371, 6.59, 0.784], [6.419, 5.292, 5.586], [1.745, 9.999, 8.819], [0.095, 1.229, 10.676], [2.376, 0.638, 1.069], [2.278, 5.062, 2.667]], "Zr": [[3.728, 2.896, 9.435], [3.343, 10.644, 7.671], [9.264, 1.594, 9.588], [2.233, 5.494, 9.254], [9.173, 4.373, 1.925], [0.203, 0.329, 1.558], [8.117, 1.127, 1.523], [0.82, 8.488, 9.896], [4.895, 5.223, 7.313], [4.118, 6.015, 2.252], [2.748, 9.631, 1.493], [6.754, 6.961, 4.136], [6.533, 3.853, 4.005]]}}, "structure_relaxed_by_dft": {"cubic_cell_side_angstrom": 11.129, "positions_angstrom": {"Hf": [[7.794, 6.234, 7.069], [8.876, 9.132, 9.288], [1.018, 3.599, 3.356], [0.408, 3.24, 0.018]], "La": [[4.871, 7.686, 9.897], [6.641, 4.157, 10.504], [9.483, 1.827, 4.706], [4.131, 1.94, 2.043], [7.951, 7.589, 1.114], [3.257, 2.625, 5.918], [10.988, 3.777, 7.325], [2.622, 7.023, 5.434], [6.005, 0.022, 10.128], [6.092, 9.287, 6.495], [0.552, 6.799, 1.921], [9.354, 9.45, 4.206], [2.215, 10.87, 4.593]], "Mg": [[1.819, 0.235, 10.283], [0.274, 10.554, 7.48], [9.822, 6.281, 4.55], [8.773, 0.062, 7.005], [9.831, 5.933, 10.035], [10.595, 7.094, 7.199], [6.155, 1.098, 5.257], [7.197, 2.87, 7.469], [5.559, 9.871, 2.203]], "N": [[7.689, 5.526, 3.067], [10.581, 4.947, 3.261], [0.991, 9.698, 0.3], [9.492, 0.212, 2.634], [8.021, 7.705, 5.559], [2.261, 3.78, 10.602], [0.068, 2.5, 1.962]], "O": [[8.021, 2.786, 2.92], [5.064, 2.456, 10.889], [2.338, 7.189, 10.435], [7.145, 8.746, 10.394], [7.242, 1.921, 9.2], [3.21, 6.522, 7.734], [2.434, 2.045, 3.743], [5.12, 4.23, 2.427], [8.332, 5.488, 0.239], [10.831, 5.094, 0.498], [1.843, 0.638, 6.777], [5.144, 2.288, 4.169], [8.415, 0.057, 10.863], [8.76, 7.12, 8.566], [7.596, 10.944, 5.37], [10.381, 10.892, 5.783], [5.901, 7.082, 7.583], [0.41, 2.99, 5.218], [3.434, 0.901, 9.265], [3.905, 10.479, 3.036], [8.64, 2.738, 0.354], [3.689, 4.873, 5.694], [9.868, 10.981, 8.702], [4.696, 6.895, 3.919], [4.466, 5.03, 9.425], [10.274, 3.46, 9.511], [7.059, 4.682, 8.209], [2.724, 7.707, 2.238], [6.205, 0.469, 1.566], [10.044, 7.923, 10.723], [3.19, 9.202, 6.117], [6.893, 8.683, 2.962], [4.499, 9.531, 0.448], [0.962, 10.115, 2.925], [9.577, 5.439, 6.435], [4.957, 3.121, 7.611], [9.747, 7.659, 2.801], [10.714, 8.748, 8.163], [0.331, 6.02, 8.71], [4.88, 9.659, 8.594], [2.25, 3.773, 7.916], [0.327, 7.251, 5.394], [7.357, 2.668, 5.525], [9.217, 2.052, 7.375], [4.699, 0.387, 6.348], [7.564, 10.014, 8.032], [5.408, 6.552, 0.758], [6.404, 5.295, 5.577], [1.751, 9.97, 8.807], [0.092, 1.231, 10.654], [2.372, 0.638, 1.063], [2.293, 5.046, 2.659]], "Zr": [[3.724, 2.889, 9.427], [3.339, 10.629, 7.66], [9.245, 1.607, 9.564], [2.235, 5.486, 9.248], [9.169, 4.359, 1.928], [0.184, 0.315, 1.548], [8.096, 1.119, 1.504], [0.816, 8.461, 9.877], [4.887, 5.22, 7.303], [4.118, 6.0, 2.229], [2.743, 9.617, 1.488], [6.758, 6.949, 4.125], [6.518, 3.844, 4.0]]}}, "run_times": ["melt and quench on the learned potential PET-MAD-S 1.6 (with VASP's single points, to correct its pressure), 6 runs (96 to 103 atoms): 8,110 to 9,315 s each on 4 vCPUs (AMD EPYC).", "r²SCAN+rVV10 relaxation in VASP, 6 runs (96 to 103 atoms): 374 to 1,754 s each on 16 vCPUs (AMD EPYC, Intel Xeon).", "r²SCAN response to a field in VASP, 4 runs (96 to 103 atoms): 1,656 to 3,413 s each on 16 vCPUs (AMD EPYC, Intel Xeon).", "r²SCAN+rVV10 force constants in VASP, 4 runs (96 to 103 atoms): 781 to 1,637 s each on 16 vCPUs (AMD EPYC, Intel Xeon).", "r²SCAN+rVV10 elastic constants in VASP, 6 runs (96 to 103 atoms): 1,104 to 1,892 s each on 16 vCPUs (AMD EPYC, Intel Xeon).", "HSE06 levels in VASP, 4 runs (96 to 103 atoms): 221 to 538 s each on 16 vCPUs (AMD EPYC, Intel Xeon).", "r²SCAN optical spectrum in VASP, 4 runs (96 to 103 atoms): 743 to 1,273 s each on 16 vCPUs (AMD EPYC, Intel Xeon)."]}